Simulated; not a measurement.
{"formula": "K2S3", "space_group": "Cmc2_1", "property": "piezoelectric response", "method": {"name": "r²SCAN+rVV10, from the Berry phases and stresses of strained cells, the Born charges and the vibrations at Γ, at 0 K, with the response to a field in r²SCAN", "program": "dft", "known_error": "In our tests of r²SCAN on three crystals like wurtzite, d₃₃ was 2 to 20% from the measured one, and a soft crystal's coefficients, or those whose electrons' and atoms' parts largely cancel, can be much further off."}, "notes": ["The coefficients are the independent ones of one domain, in Voigt's notation, with x along a and y in the plane of a and b. e is for a held strain, and d for a free crystal. Both change sign in the inverted crystal.", "The remaining notes are on the crystal's structure and ground state.", "The gap in r²SCAN+rVV10 is typically 20 to 30% too narrow, by our tests."], "caution": "The crystal's structure or ground state is in some doubt; see the notes after the results.", "values": {"largest_longitudinal_e_C_per_m2": 0.13, "largest_longitudinal_d_pC_per_N": 3.8, "largest_shear_d_pC_per_N": 11.1, "size_of_hydrostatic_d_pC_per_N": 2.6, "largest_longitudinal_g_mV_m_per_N": 61.7, "largest_thickness_coupling_k2_percent": 0.6, "largest_shear_thickness_coupling_k2_percent": 0.7, "largest_clamped_film_e31f_C_per_m2": 0.22, "largest_harvesting_figure_GPa": 0.83, "e_C_per_m2": {"e15": 0.05, "e24": -0.04, "e31": 0.23, "e32": -0.01, "e33": 0.02}, "d_pC_per_N": {"d15": 2.9, "d24": -3.8, "d31": 6.9, "d32": -4.3, "d33": 0.0}, "elastic_constants_GPa": {"C11": 44.5, "C12": 18.6, "C13": 12.1, "C22": 31.7, "C23": 13.9, "C33": 31.8, "C44": 11.4, "C55": 15.7, "C66": 14.7}}, "structure": {"cell": {"a": 7.263, "b": 9.904, "c": 7.325}, "sites": [["K", "4a", 0, 0.077, 0], ["K", "4a", 0, 0.395, 0.2266], ["S", "4a", 0, 0.2956, 0.6811], ["S", "8b", 0.2298, 0.341, 0.8424]], "relaxed_in": "r²SCAN+rVV10", "starting_structure": "a measured one from the Crystallography Open Database"}, "ground_state": {"method": "r²SCAN+rVV10", "program": "dft", "energy_above_hull_meV_per_atom": 0, "magnetic_order": "none"}, "notes_on_the_results": {"notes": ["The longitudinal e is largest in size along (x, y, z) = (0.80, 0.00, 0.60), at +0.13 C/m². Of that, −0.18 comes from the electrons with the atoms held, and +0.31 from the atoms' shifts, to which the vibration at 446 cm⁻¹ (100% S, by kinetic energy) gives +0.21.", "A plate's most nearly longitudinal thickness vibration has a coupling k² of up to 0.6%, with the plate's normal along (x, y, z) = (0.74, 0.00, 0.68). Along it, the static permittivity with the cell held is 7.3, and the stiffness against stretching is 41 GPa. A shear thickness vibration's k² is up to 0.7%, with the normal along (x, y, z) = (0.50, 0.29, 0.82). Its motion is along (x, y, z) = (0.78, −0.19, −0.60), with an e of 0.07 C/m² in size and a stiffness at zero field of 13.0 GPa. The static permittivity along that normal is 6.7.", "In a film that its substrate holds in the plane, the transverse coefficient e₃₁,f, which is the charge on its faces for a stretch in the plane, is up to 0.22 C/m² in size, with the film's normal along c. With that normal, e₃₁,f is +0.22 C/m² for a stretch along (x, y, z) = (1.00, 0.00, 0.00), against −0.02 for one across that. Of the +0.22, −0.02 comes from the electrons with the atoms held, and +0.24 from the atoms' shifts, to which the vibration at 129 cm⁻¹ (54% K and 46% S, by kinetic energy) gives +0.16. The harvesting figure e₃₁,f²/ε is up to 0.83 GPa, with the normal along c, where the film's relative permittivity is 6.4.", "In size, the largest longitudinal d is 3.8 pC/N, along (x, y, z) = (0.82, 0.00, 0.58). The largest voltage coefficient g of a plate with electrodes on its faces, which is d over the free crystal's permittivity, both along its normal, is 61.7 mV m/N, along (x, y, z) = (0.00, 0.84, 0.55). The largest shear coefficient of any cut is 11.1 pC/N in size, with the field along c, and the shear in the plane normal to the field. The hydrostatic coefficient, which is the polarisation that an equal pressure on all sides gives, is 2.6 pC/N in size. For a field along the polar axis, in whichever sense gives the larger result, the least of the three principal strain coefficients is −4.3 pC/N.", "The remaining notes are on the crystal's structure and ground state.", "Learned potentials relaxed some other structures of this formula and put them higher, and DFT didn't calculate them, so one may still be lower."]}, "run_times": {"this_property": ["r²SCAN+rVV10 finite-difference Γ-point phonons with their ground state (10 atoms, 60 k-points): 46 s on 16 vCPUs (AMD EPYC).", "r²SCAN DFPT permittivity and Born charges with their ground state (10 atoms, 60 k-points, further k-points of its own for the field's response): 18 s on 16 vCPUs (AMD EPYC).", "r²SCAN+rVV10 single point with Berry-phase polarisation (10 atoms, 180 k-points): 17 s on 4 vCPUs (AMD EPYC).", "r²SCAN+rVV10 single point with Berry-phase polarisation, 6 runs (10 atoms, 180 k-points): 8 to 10 s each on 16 vCPUs (AMD EPYC), summing to 55 s.", "Together these used 33 vCPU-minutes."]}}